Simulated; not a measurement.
{"step": "Al(dmap)Cl* → Al(dmap)* + Cl*", "abbreviations": {"dmap": "1-dimethylamino-2-propoxide, C5H12NO"}, "face": "Ni₂Al₃(10-11)", "about": "Part of a network of reactions for the thermal atomic layer deposition of Ni2Al3 on itself. The slab was cut from the crystal at rev-vdW-DF2's lattice (a = 4.023, c = 4.895 Å), and is 8.5 Å thick, with its lowest 56% of atoms held and Al outermost. In rev-vdW-DF2 it had the lowest surface energy of 27 endings of 9 low-index faces that aren't polar, each in its smallest cell, at chemical potentials midway between those of the film's equilibria with its two neighbouring solids. In rev-vdW-DF2's tests of this slab with Cl, CO and an adatom, a finer k-mesh than the energies' moved an energy of adsorption by up to 0.01 eV (0.9%), a wider cell (where the site was the same) by 0.01 eV (0.9%), and more held layers by 0.04 eV (2.9%), where the percentages are of those energies' mean size.", "method": "Plane-wave PAW DFT in our DFT code. rev-vdW-DF2 made the structures and vibrations, from starts that learned potentials proposed, and r²SCAN+rVV10, optB88-vdW and RPBE are single points on those structures. optB88-vdW is close kin to rev-vdW-DF2, so their agreement shows little, and RPBE has no dispersion, so it binds large fragments too weakly. A star marks what is adsorbed. Each fragment is alone in its cell on a clean face, where a film that grows is crowded and rough. Energies are electronic, with no zero-point energy unless they say so. The slab is Al60Ni30, with its lowest 50 atoms held, in a cell of 1.21 nm² by 27.5 Å, with a dipole correction. Its k-mesh is 2×2 shifted for structures and 3×3 for energies, which are extrapolated from a Gaussian smearing of 0.2 eV. Each energy had a search for lower electronic states. rev-vdW-DF2's also tested for a magnet, and the other methods have spin only where it found one. Wavenumbers are with the slab held still, so by the reduced mass the stretch of a bond to one of its atoms is too low, by up to about half where that atom is much the lighter. Reactants and products are each at their lowest found, and apart, from runs that aren't among those timed here. Atoms count as bonded within 1.22 times the sum of their covalent radii plus 0.1 Å, and hollows of different stacking aren't told apart.", "search": "The learned potential PET-MAD began 18 scans and 40 guesses with the bonds half made, and refined the lowest, which it also tried at 24 other places. Another learned potential climbed from 32 copies of the lowest tops. DFT tried 3 of the lowest paths, and a lower one may exist. Moves between sites and conformers are taken to be faster than the step. One calculator jumped between all these structures, which is the likely cause of any warning on its trajectory's energy.", "known_errors": ["Against 15 barriers of small molecules on Ru, Rh, Ir and NiAl, derived from measurements (three are those of functionals that match molecular beams, one of them RPBE), the mean absolute error was 0.41 eV (46% of the mean size) in rev-vdW-DF2, 0.50 (55%) in r²SCAN+rVV10, 0.35 (39%) in optB88-vdW and 0.16 (18%) in RPBE. On average rev-vdW-DF2 put the 7 from the gas 0.56 eV (77%) too low, the 5 splittings on the surface 0.29 eV (31%) too low and the 3 recombinations 0.28 eV (22%) too high. In rev-vdW-DF2, 29 differences between them of over 0.2 eV (0.87 on average) were 58% off, and 86% had the right sign. So rev-vdW-DF2 missed our pass mark (0.2 eV and 25%, with differences under 50% off and 85% right in sign). RPBE met it. Trends between faces are barely tested. No measured case had a halogen, a precursor or a large ligand, or was on Mo or a silicide.", "In all 26 whole reactions that were checked against tabulated enthalpies (of metal halides, carbonyls and RuO₄), all four methods put the way from the gaseous precursor to the film too far uphill, by a mean 1.6 to 1.9 eV a molecule (47% to 57% of the mean size). Their spread doesn't show this error, and how it's shared among the steps is unknown.", "A random 162 steps were searched again on PET-MAD alone, about three times as hard and from another seed. In rev-vdW-DF2 its top was over 0.1 eV lower (about 14% of a typical barrier) in 24, and that much higher in 11. Only 10 of the lower ones were converged saddles that lead to the products, and those were at most 0.5 eV lower.", "As a test of the program alone, VASP made r²SCAN+rVV10 single points on the same structures for 1099 steps of smaller fragments without spin. Its barriers differed from our DFT code's by a mean 0.004 eV (0.6% of their mean size), and by at most 0.03."], "outcome": "The top is a saddle that was converged on DFT's forces, with a negative curvature along its mode. DFT relaxations from its two sides gave the structures before and after it. Those could stop at 0.05 eV/Å, so either may be a shelf and no true minimum.", "top_above_the_reactants_eV": {"rev-vdW-DF2": 0.39, "r²SCAN+rVV10": 0.38, "optB88-vdW": 0.44, "RPBE": 0.45, "range": "0.07 eV, 17% of their mean size (0.06 eV without RPBE)"}, "reaction_energy_eV": {"rev-vdW-DF2": 0.02, "r²SCAN+rVV10": 0.05, "optB88-vdW": 0.08, "RPBE": -0.07, "range": "0.15 eV, of values near zero (0.06 eV without RPBE)", "signs": "differ, but only by RPBE's"}, "rates": {"about": "By transition-state theory, at kT/h over the highest in free energy of the top and the two sides, with no tunnelling, diffusion or count of equivalent paths. Where two fragments meet, a constant is per site, and is to be multiplied by both coverages. The adsorbate's atoms vibrate harmonically on a rigid slab, with imaginary modes and those under 50 cm⁻¹ raised to that, which understates the entropy of what is loosely bound.", "°C": [200, 300, 400], "forward": {"rev-vdW-DF2_zero_point_change_to_the_top_eV": -0.01, "rev-vdW-DF2_prefactor_over_the_top_at_300_°C_per_s": "1.5e+12", "log10_rate_constant_per_s": {"rev-vdW-DF2": [8.1, 8.9, 9.4], "r²SCAN+rVV10": [8.3, 9.0, 9.5], "optB88-vdW": [7.6, 8.4, 9.0], "RPBE": [7.5, 8.3, 8.9], "range": [0.8, 0.7, 0.6], "range_without_RPBE": [0.7, 0.6, 0.5]}}, "backward": {"rev-vdW-DF2_zero_point_change_to_the_top_eV": 0.01, "rev-vdW-DF2_prefactor_over_the_top_at_300_°C_per_s": "1.0e+12", "log10_rate_constant_per_s": {"rev-vdW-DF2": [8.0, 8.7, 9.2], "r²SCAN+rVV10": [8.4, 9.1, 9.5], "optB88-vdW": [8.0, 8.7, 9.2], "RPBE": [6.3, 7.3, 8.0], "range": [2.1, 1.8, 1.5], "range_without_RPBE": [0.4, 0.4, 0.3]}}}, "in_rev-vdW-DF2": {"apart": {"Al(dmap)Cl*": "Al to 2 Al; O to 1 Al", "Al(dmap)*": "Al to 3 Al; O to 1 Al", "Cl*": "Cl to 2 Al"}, "along_the_path": {"before": {"eV_against_the_top_on_the_structures_mesh": -0.08, "parting_Al1–Cl21_Å": 2.62, "bonded": "Al to 4 Al; O to 1 Al; Cl to 1 Al"}, "top": {"eV_against_the_top_on_the_structures_mesh": 0.0, "parting_Al1–Cl21_Å": 3.22, "bonded": "Al to 4 Al; O to 1 Al; Cl to 2 Al"}, "after": {"eV_against_the_top_on_the_structures_mesh": -0.34, "parting_Al1–Cl21_Å": 4.36, "bonded": "Al to 4 Al; O to 1 Al; Cl to 1 Al"}}, "at_the_top": {"bonds_to_the_slab_Å": {"Al1–Al(s)": [2.63, 2.67, 2.71, 2.73], "O8–Al(s)": [1.9], "Cl21–Al(s)": [2.41, 2.81]}, "own_bonds_Å": {"C2–C6": 1.52, "Al1–O8": 1.9, "C6–O8": 1.44, "C6–C9": 1.53, "Al1–N12": 2.09, "C9–N12": 1.49, "N12–C13": 1.49, "N12–C17": 1.49}, "bader_charge_e": -1.37, "bader_charges_e": {"Al1": 0.5, "C2": 0.01, "C6": 0.47, "O8": -1.45, "C9": 0.28, "N12": -1.12, "C13": 0.28, "C17": 0.27, "Cl21": -0.86}, "work_function_eV": {"clean": 3.87, "with_it": 2.5}, "largest_move_of_a_slab_atom_Å": 0.46, "wavenumbers_cm-1": "45i 46 58 83 105 135 143 153 158 186 191 227 234 257 259 298 308 359 394 414 482 495 532 570 817 851 901 918 976 992 1046 1070 1085 1109 1165 1173 1225 1263 1287 1310 1349 1360 1390 1413 1422 1423 1432 1435 1446 1449 1460 2860 2917 2923 2927 2933 2991 2994 3010 3012 3018 3049 3052", "structure_Å": "Al1 0.00 0.00 1.87; C2 1.68 3.46 3.47; H3 2.64 2.97 3.69; H4 1.37 4.05 4.34; H5 1.82 4.15 2.63; C6 0.62 2.42 3.13; H7 -0.33 2.93 2.87; O8 1.03 1.59 2.03; C9 0.42 1.45 4.29; H10 1.40 1.02 4.54; H11 0.00 1.94 5.18; N12 -0.47 0.32 3.88; C13 -0.20 -0.87 4.73; H14 0.83 -1.20 4.57; H15 -0.36 -0.62 5.79; H16 -0.88 -1.68 4.43; C17 -1.90 0.71 4.02; H18 -2.12 0.91 5.09; H19 -2.10 1.61 3.42; H20 -2.54 -0.10 3.65; Cl21 -2.19 -2.34 2.21; Al(s) -1.71 0.91 0.04; Al(s) 1.62 -1.10 0.12; Al(s) 1.06 1.81 0.14; Al(s) -1.12 -1.78 0.13; Al(s) -3.90 -2.62 0.00"}}, "run_times": ["a search for a fragment's poses with the learned potential PET-MAD (111 atoms): 1,269 s on 16 vCPUs (Intel Xeon).", "a search for a step's saddles with the learned potential PET-MAD (111 atoms): 1,192 s on 16 vCPUs (AMD EPYC).", "rev-vdW-DF2 search for a saddle and its ends in our DFT code, with the learned potential PET-MAD choosing the steps (111 atoms): 1,926 s on 16 vCPUs (Intel Xeon).", "rev-vdW-DF2 relaxation of a slab in our DFT code (90 atoms): 31 s on 16 vCPUs (AMD EPYC).", "rev-vdW-DF2 single point on a slab in our DFT code, with a search for lower electronic states, 3 runs (90 to 111 atoms): 22 to 629 s each on 16 vCPUs (AMD EPYC, Intel Xeon).", "r²SCAN+rVV10 single point on a slab in our DFT code, with a search for lower electronic states, 2 runs (90 to 111 atoms): 175 to 209 s each on 16 vCPUs (AMD EPYC, Intel Xeon).", "optB88-vdW single point on a slab in our DFT code, with a search for lower electronic states, 2 runs (90 to 111 atoms): 76 to 123 s each on 16 vCPUs (AMD EPYC, Intel Xeon).", "RPBE single point on a slab in our DFT code, with a search for lower electronic states, 2 runs (90 to 111 atoms): 47 to 205 s each on 16 vCPUs (AMD EPYC, Intel Xeon).", "searches for saddles and their ends with a learned potential, and not DFT (111 atoms): 24 s on one shared H100.", "rev-vdW-DF2 force constants of an adsorbate by finite differences in our DFT code, 4 runs (111 atoms): 586 to 1,791 s each on 16 vCPUs (AMD EPYC, Intel Xeon)."]}